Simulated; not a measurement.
{"formula": "Hf3Pt2Si3", "space_group": "Cmcm", "property": "band gap", "method": {"name": "HSE06, without phonons or spin–orbit coupling", "program": "dft", "known_error": "In our tests HSE06 closed several narrow gaps, of up to 0.3 eV, and an optical one of 0.75 eV. A zero can also be false where the real crystal has a lower symmetry."}, "values": {"band_gap_eV": 0.0, "band_gap_with_spin_orbit_eV": null}, "structure": {"cell": {"a": 3.929, "b": 10.268, "c": 13.025}, "sites": [["Hf", "4c", 0, 0.1373, 0.25], ["Hf", "8f", 0, 0.4351, 0.1218], ["Pt", "8f", 0, 0.2772, 0.5907], ["Si", "4c", 0, 0.8528, 0.25], ["Si", "8f", 0, 0.1012, 0.0408]], "relaxed_in": "r²SCAN", "starting_structure": "a guess, made by putting other elements into another crystal's structure, and relaxing or resizing it with learned potentials"}, "ground_state": {"method": "r²SCAN", "program": "dft", "energy_above_hull_meV_per_atom": 34, "band_gap_eV": 0.0, "band_gap_with_spin_orbit_eV": 0.0, "magnetic_order": "none"}, "notes_on_the_results": {"notes": ["HSE06 with spin–orbit coupling wasn't run, since so plain a metal would have no gap with it either."]}, "run_times": {"this_property": ["HSE06 single point with band energies (16 atoms, 54 k-points, bands at 11 k-points): 28 s on 16 vCPUs (AMD EPYC)."]}}